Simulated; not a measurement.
{"formula": "C10H9ClN4S", "space_group": "P-1", "property": "electric field gradients and quadrupole couplings", "method": {"name": "r²SCAN+rVV10", "program": "dft", "known_error": "In our tests on 74 crystals, 83 quadrupole couplings of various elements lay typically 10% from the measured ones, and within 25% four times in five, though small ones can be far off."}, "notes": ["The gradients are for atoms at rest. Vzz is the tensor's principal value of largest size. A coupling is the size of eQVzz/h, for the isotope's tabulated quadrupole moment Q (Stone, IAEA, INDC(NDS)-0833, 2021). A site's number counts its element's sites in the structure's order.", "Our tests had no ²H, and no ¹⁴N in a molecule. Where water or a CH₃, NH₃ or NH₄ group turns, a measured coupling is an average, and can be far smaller.", "The remaining notes are on the crystal's structure and ground state.", "In a crystal of molecules, the gap in r²SCAN+rVV10 was typically 35 to 45% narrower than by G₀W₀ in our tests."], "caution": "Some of these results are doubtful; see the notes after them.", "values": {"sites": {"C1": {"Vzz_1e21_V_per_m2": -2.53, "asymmetry": 0.12}, "C2": {"Vzz_1e21_V_per_m2": 3.61, "asymmetry": 0.32}, "C3": {"Vzz_1e21_V_per_m2": 1.33, "asymmetry": 0.55}, "C4": {"Vzz_1e21_V_per_m2": 2.33, "asymmetry": 0.4}, "C5": {"Vzz_1e21_V_per_m2": 3.03, "asymmetry": 0.14}, "C6": {"Vzz_1e21_V_per_m2": -1.61, "asymmetry": 0.05}, "C7": {"Vzz_1e21_V_per_m2": 3.06, "asymmetry": 0.07}, "C8": {"Vzz_1e21_V_per_m2": 2.57, "asymmetry": 0.23}, "C9": {"Vzz_1e21_V_per_m2": 2.66, "asymmetry": 0.29}, "C10": {"Vzz_1e21_V_per_m2": -3.64, "asymmetry": 0.49}, "H1": {"Vzz_1e21_V_per_m2": 2.67, "asymmetry": 0.09, "isotope": "2H", "quadrupole_coupling_size_MHz": 0.185, "highest_NQR_line_MHz": 0.143}, "H2": {"Vzz_1e21_V_per_m2": 2.83, "asymmetry": 0.04, "isotope": "2H", "quadrupole_coupling_size_MHz": 0.195, "highest_NQR_line_MHz": 0.149}, "H3": {"Vzz_1e21_V_per_m2": 2.82, "asymmetry": 0.04, "isotope": "2H", "quadrupole_coupling_size_MHz": 0.195, "highest_NQR_line_MHz": 0.149}, "H4": {"Vzz_1e21_V_per_m2": 2.85, "asymmetry": 0.07, "isotope": "2H", "quadrupole_coupling_size_MHz": 0.197, "highest_NQR_line_MHz": 0.151}, "H5": {"Vzz_1e21_V_per_m2": 2.72, "asymmetry": 0.04, "isotope": "2H", "quadrupole_coupling_size_MHz": 0.188, "highest_NQR_line_MHz": 0.143}, "H6": {"Vzz_1e21_V_per_m2": 2.87, "asymmetry": 0.05, "isotope": "2H", "quadrupole_coupling_size_MHz": 0.198, "highest_NQR_line_MHz": 0.151}, "H7": {"Vzz_1e21_V_per_m2": 2.82, "asymmetry": 0.07, "isotope": "2H", "quadrupole_coupling_size_MHz": 0.195, "highest_NQR_line_MHz": 0.15}, "H8": {"Vzz_1e21_V_per_m2": 2.79, "asymmetry": 0.2, "isotope": "2H", "quadrupole_coupling_size_MHz": 0.193, "highest_NQR_line_MHz": 0.154}, "H9": {"Vzz_1e21_V_per_m2": 2.8, "asymmetry": 0.07, "isotope": "2H", "quadrupole_coupling_size_MHz": 0.193, "highest_NQR_line_MHz": 0.149}, "N1": {"Vzz_1e21_V_per_m2": -10.2, "asymmetry": 0.76, "isotope": "14N", "quadrupole_coupling_size_MHz": 5.05, "highest_NQR_line_MHz": 4.75}, "N2": {"Vzz_1e21_V_per_m2": -7.3, "asymmetry": 0.54, "isotope": "14N", "quadrupole_coupling_size_MHz": 3.61, "highest_NQR_line_MHz": 3.19}, "N3": {"Vzz_1e21_V_per_m2": -8.43, "asymmetry": 0.92, "isotope": "14N", "quadrupole_coupling_size_MHz": 4.17, "highest_NQR_line_MHz": 4.08}, "N4": {"Vzz_1e21_V_per_m2": -7.03, "asymmetry": 0.82, "isotope": "14N", "quadrupole_coupling_size_MHz": 3.47, "highest_NQR_line_MHz": 3.32}, "S": {"Vzz_1e21_V_per_m2": 22.6, "asymmetry": 0.41, "isotope": "33S", "quadrupole_coupling_size_MHz": 37.9, "highest_NQR_line_MHz": 19.5}, "Cl": {"Vzz_1e21_V_per_m2": 34.8, "asymmetry": 0.16, "Vzz_axis": "towards a neighbouring C", "isotope": "35Cl", "quadrupole_coupling_size_MHz": 68.8, "highest_NQR_line_MHz": 34.6}}}, "structure": {"cell": {"a": 7.018, "b": 7.114, "c": 11.685, "alpha": 91.21, "beta": 94.81, "gamma": 110.29}, "sites": [["C", "2i", 0.0472, 0.2158, 0.3985], ["C", "2i", 0.0795, 0.172, 0.8143], ["C", "2i", 0.1083, 0.6944, 0.6334], ["C", "2i", 0.1859, 0.237, 0.928], ["C", "2i", 0.2, 0.4249, 0.9738], ["C", "2i", 0.2253, 0.0104, 0.3829], ["C", "2i", 0.2723, 0.1187, 0.9936], ["C", "2i", 0.2954, 0.4945, 0.083], ["C", "2i", 0.3722, 0.1882, 0.1015], ["C", "2i", 0.3819, 0.3755, 0.1453], ["H", "2i", 0.0273, 0.278, 0.7672], ["H", "2i", 0.082, 0.6268, 0.7163], ["H", "2i", 0.1045, 0.5805, 0.569], ["H", "2i", 0.1351, 0.5178, 0.9229], ["H", "2i", 0.2606, 0.8098, 0.6434], ["H", "2i", 0.2603, 0.9722, 0.9586], ["H", "2i", 0.3056, 0.6396, 0.1193], ["H", "2i", 0.4066, 0.1409, 0.5365], ["H", "2i", 0.439, 0.0978, 0.1531], ["N", "2i", 0.0456, 0.993, 0.7735], ["N", "2i", 0.0671, 0.0631, 0.3313], ["N", "2i", 0.1781, 0.2589, 0.4896], ["N", "2i", 0.2852, 0.1327, 0.4781], ["S", "2i", 0.3253, 0.841, 0.339], ["Cl", "2i", 0.4907, 0.5362, 0.7201]], "relaxed_in": "r²SCAN+rVV10", "starting_structure": "a measured one from the Crystallography Open Database"}, "ground_state": {"method": "r²SCAN+rVV10", "program": "dft", "energy_above_hull_meV_per_atom": 306, "magnetic_order": "none"}, "notes_on_the_results": {"notes": ["By Löwdin's projections, Cl's p orbital along the axis of Vzz holds 1.27 electrons, and the two across it 1.93 each on average. These counts move charge from anions to cations, so they compare only between sites with like neighbours, and to about 0.03 electron. In our tests such counts followed large changes of a gradient, but not always those of about 10%.", "Where the asymmetry is near 1, Vzz's sign and axis say little."]}, "run_times": {"this_property": ["r²SCAN+rVV10 single point with electric field gradients (50 atoms, 80 k-points): 23 s on 16 vCPUs (AMD EPYC).", "r²SCAN+rVV10 single point (50 atoms, 80 k-points): 35 s on 16 vCPUs (AMD EPYC).", "Together these used 15 vCPU-minutes."]}}